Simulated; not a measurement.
{"material": "amorphous SiO₂/largely crystalline HfO₂ with an oxide layer of 50% Dy and 50% La", "family": "dipole layers between amorphous silica and largely crystalline hafnia", "design": {"dopant": "La", "codopant": "Dy", "share": 50}, "added_cations_1e14_per_cm2": {"Dy": 3.63, "La": 3.63}, "method": "Learned potentials made this structure. NEP89 quenched the two films, and PET-MAD relaxed them, and then, with every mass set to 25 u, melted the middle of the stack at 5000 K, held it at 3200 K for 4.5 ps, cooled it to 1400 K in 9 ps and then to 100 K, and relaxed it. r²SCAN in our DFT code at 500 eV (PAW, Γ point, dipole correction) then relaxed it for up to 12 steps, towards 0.12 eV/Å. Atoms tagged 0 stayed where the potentials put them, and those tagged 2 moved as one body. The undoped stacks' and crystalline oxides' values were calculated beforehand in our DFT code, with the same PAW files. A threshold shift is the vacuum step of a blank, which is the same stack with a layer of HfO₂, less this stack's. The learned potential is poor for open 4f shells, so it melted Y in place of Dy, and only the DFT relaxation tells the two apart. There Dy is trivalent, with its 4f electrons held in the core, so their levels are left out of the gap.", "check_against_measurements": "This method missed its check: for six elements, differences between mean shifts were 0.32 V off, where 0.25 was allowed and predicting no change gives 0.44. That supports a large change's direction, and not its size. The other quantities are unchecked. Measured with Dy alone, in other stacks: about −0.25 V from a 1 nm cap, of which an unknown share reached the interface (Van Elshocht et al., Journal of Vacuum Science and Technology B 27, 209, 2009).", "limits": "There is no silicon channel, gate metal or fixed charge, and the layer was put at the interface by hand. The potentials have no explicit long-range electrostatics. PET-MAD's energies favour large dipoles more than r²SCAN's do, so it probably exaggerates differences between layers. The slab's free faces can set its gap. The melt's height is fixed by an assumed volume for each oxide, which the added thickness mostly repeats.", "note": "This is one small glass. Its step scatters from glass to glass by 0.6 to 1.2 V, depending on the layer, so only the mean of many is a prediction. A state's shares are as our DFT code divides it among the atoms, and another division would give other shares.", "caution": "Some of these results are doubtful; see the notes after them.", "zero_of_the_shifts": "The blank only adds HfO₂ to HfO₂, which should shift nothing, yet its vacuum step lies 0.26 ± 0.05 V from that of the stack with no layer, for an unknown cause. So the zero of these shifts is unsure by about that much, and those from the blank were mostly more negative than the measured ones.", "threshold_shift_of_all_cells_V": {"mean": -0.479, "standard_error": 0.073, "cells": 128, "mean_from_the_stack_with_no_layer": -0.215}, "r2SCAN": {"vacuum_step_hafnia_less_silica_eV": 0.244, "slab_gap_eV": 3.988, "highest_filled_state_shares": {"O": 0.95, "Si": 0.0, "Hf": 0.05, "La": 0.0, "Dy": 0.0}, "lowest_empty_state_shares": {"O": 0.68, "Si": 0.27, "Hf": 0.0, "La": 0.03, "Dy": 0.01}, "threshold_shift_V": -1.473, "largest_force_left_eV_per_angstrom": 0.201, "dopants": {"Dy": {"effective_coordination_number": 5.93, "oxygen_bond_angstrom": 2.292, "share_of_its_oxygens_on_Si": 0.45, "share_of_its_oxygens_on_Hf": 0.6}, "La": {"effective_coordination_number": 4.76, "oxygen_bond_angstrom": 2.412, "share_of_its_oxygens_on_Si": 0.26, "share_of_its_oxygens_on_Hf": 0.74}}, "Si_O_Si_bridges": 42, "oxygens_on_one_Si": 11, "O_O_bonds": 0}, "structure_from_the_learned_potentials": {"cell_angstrom": [10.5, 10.5, 29.0], "elements": "O Si O O Si Si O O O O O Si O Si O Si O O Si O O O O Si Si O Si O Si O Si O O O Si Si O O Si O O O Si O Si O Si Si Si O O O Si Si O O O Si O O O O O O O Si O O O O O O O O O Hf Hf O O O O O O O O Hf O O O O O O O Hf O O O O O O Hf Hf O O O O Hf O Hf Hf O O O Hf Hf O O O O Hf O O O Hf O Hf O O O Hf Hf Hf O Hf O Hf O Hf Hf Hf Hf O O Hf La Dy La O O Dy O O Dy O O O La O O Dy O O La O", "tags": "10000011001001100010110110111100101010111001000100110000111000100000101021221112222212211222121221111221111112211112122111212222222222111122111111111111111111111111", "positions_angstrom": [[8.434, 9.332, 9.453], [5.124, 1.172, 6.061], [5.323, 3.706, 8.399], [8.865, 1.651, 5.764], [7.66, 2.62, 6.283], [10.136, 1.412, 6.734], [7.844, 7.793, 11.505], [3.475, 0.375, 10.355], [8.237, 4.099, 6.031], [4.528, 6.225, 8.405], [0.376, 8.749, 12.172], [8.641, 9.618, 7.891], [7.549, 8.554, 5.04], [3.48, 0.308, 11.998], [2.292, 1.154, 12.707], [0.167, 6.698, 8.425], [8.772, 8.165, 7.189], [3.753, 8.69, 8.866], [2.784, 9.916, 9.246], [9.89, 0.076, 7.613], [9.343, 1.336, 10.057], [4.885, 1.056, 12.379], [0.75, 8.021, 7.629], [8.814, 8.532, 14.689], [0.99, 8.043, 10.868], [2.434, 0.303, 7.925], [7.26, 8.819, 10.435], [8.164, 9.751, 13.834], [2.325, 5.228, 11.071], [3.234, 4.582, 9.828], [5.025, 7.752, 8.45], [9.002, 6.321, 5.221], [6.196, 1.915, 10.138], [10.246, 2.674, 7.763], [9.791, 4.294, 11.341], [6.013, 2.256, 8.596], [3.342, 9.318, 12.601], [3.163, 4.462, 7.002], [9.348, 2.577, 9.14], [2.845, 4.812, 12.523], [6.816, 10.155, 11.244], [3.552, 1.296, 5.681], [1.809, 5.321, 6.7], [2.208, 6.91, 11.084], [9.44, 5.14, 6.249], [1.423, 5.681, 8.253], [2.34, 0.419, 6.315], [7.86, 6.616, 12.596], [8.935, 7.883, 5.581], [7.305, 10.165, 7.167], [1.482, 9.272, 9.92], [8.848, 5.386, 12.096], [4.047, 4.688, 8.394], [1.264, 8.144, 6.08], [5.156, 1.198, 7.699], [0.493, 4.634, 5.979], [6.133, 8.04, 9.592], [6.279, 1.169, 11.6], [9.068, 3.959, 9.876], [9.471, 5.82, 7.727], [0.996, 1.225, 5.909], [10.416, 8.448, 5.176], [8.633, 7.089, 13.952], [2.024, 6.709, 5.833], [6.22, 2.295, 5.571], [6.49, 9.203, 6.118], [7.465, 2.416, 7.887], [5.609, 8.139, 6.974], [10.394, 7.191, 9.933], [2.268, 9.375, 5.793], [0.775, 4.723, 10.902], [5.518, 10.246, 5.384], [4.494, 4.998, 23.91], [9.934, 3.304, 15.237], [6.978, 10.247, 22.143], [8.453, 3.247, 23.53], [0.764, 6.794, 19.506], [5.249, 8.506, 20.244], [7.975, 8.574, 16.095], [1.728, 3.244, 22.144], [4.496, 8.496, 23.907], [6.976, 3.248, 22.147], [9.701, 3.256, 21.942], [4.496, 1.497, 23.908], [1.46, 1.03, 15.845], [5.864, 4.998, 22.437], [4.454, 10.249, 21.95], [3.951, 4.777, 18.587], [10.354, 0.954, 14.011], [1.729, 6.744, 22.146], [2.054, 1.492, 23.958], [9.748, 1.499, 23.896], [7.934, 1.309, 16.629], [0.615, 4.994, 22.429], [9.632, 7.679, 18.406], [7.308, 8.498, 23.958], [2.053, 4.992, 23.959], [8.646, 4.472, 19.064], [4.162, 7.263, 17.605], [5.717, 1.422, 20.268], [10.018, 1.608, 16.422], [0.618, 8.493, 22.427], [4.45, 6.749, 21.952], [5.713, 4.951, 20.29], [1.364, 6.464, 17.583], [4.468, 0.667, 16.065], [6.986, 4.742, 18.199], [6.604, 6.72, 18.516], [4.152, 8.957, 16.521], [0.619, 1.493, 22.426], [7.309, 1.496, 23.957], [7.313, 1.849, 12.634], [0.553, 1.421, 20.341], [6.938, 1.006, 18.638], [2.986, 1.591, 16.994], [2.054, 8.495, 23.958], [2.723, 9.931, 17.766], [6.978, 6.747, 22.148], [1.731, 10.245, 22.141], [3.012, 5.44, 16.939], [6.155, 9.798, 17.574], [3.292, 1.884, 18.986], [9.747, 5.0, 23.903], [10.047, 3.209, 19.657], [9.749, 8.496, 23.898], [8.454, 6.745, 23.531], [4.449, 3.252, 21.952], [9.701, 6.748, 21.942], [7.307, 4.997, 23.96], [3.199, 3.243, 23.536], [8.455, 10.246, 23.528], [5.866, 1.496, 22.436], [9.704, 10.248, 21.942], [3.201, 10.243, 23.534], [0.635, 8.788, 20.258], [4.629, 3.15, 19.768], [3.693, 5.939, 15.207], [4.641, 6.73, 19.625], [3.2, 6.743, 23.536], [5.867, 8.498, 22.436], [9.832, 10.388, 19.758], [10.243, 10.427, 17.783], [0.634, 4.937, 20.246], [7.717, 8.283, 18.076], [4.245, 7.041, 13.465], [9.219, 0.727, 12.303], [7.994, 3.969, 14.394], [9.898, 3.062, 12.363], [8.614, 1.667, 19.496], [6.596, 10.415, 15.373], [2.739, 3.483, 16.283], [5.32, 8.681, 14.932], [0.872, 8.7, 16.985], [10.355, 8.74, 15.089], [2.524, 8.623, 15.424], [7.304, 4.732, 16.285], [3.21, 9.842, 20.006], [2.698, 7.336, 19.77], [6.452, 5.994, 13.007], [1.444, 9.824, 13.888], [6.053, 2.913, 18.287], [7.925, 9.749, 19.428], [1.426, 2.97, 13.932], [0.216, 2.731, 17.867]]}, "structure_after_r2SCAN": {"cell_angstrom": [10.5, 10.5, 29.0], "elements": "O Si O O Si Si O O O O O Si O Si O Si O O Si O O O O Si Si O Si O Si O Si O O O Si Si O O Si O O O Si O Si O Si Si Si O O O Si Si O O O Si O O O O O O O Si O O O O O O O O O Hf Hf O O O O O O O O Hf O O O O O O O Hf O O O O O O Hf Hf O O O O Hf O Hf Hf O O O Hf Hf O O O O Hf O O O Hf O Hf O O O Hf Hf Hf O Hf O Hf O Hf Hf Hf Hf O O Hf La Dy La O O Dy O O Dy O O O La O O Dy O O La O", "tags": "10000011001001100010110110111100101010111001000100110000111000100000101021221112222212211222121221111221111112211112122111212222222222111122111111111111111111111111", "positions_angstrom": [[8.438, 9.3, 9.442], [5.124, 1.172, 6.061], [5.323, 3.706, 8.399], [8.865, 1.651, 5.764], [7.66, 2.62, 6.283], [10.136, 1.412, 6.734], [7.994, 7.589, 11.358], [3.546, 0.45, 10.267], [8.237, 4.099, 6.031], [4.528, 6.225, 8.405], [0.387, 8.89, 12.059], [8.641, 9.618, 7.891], [7.549, 8.554, 5.04], [3.583, 0.36, 11.907], [2.39, 1.179, 12.626], [0.167, 6.698, 8.425], [8.772, 8.165, 7.189], [3.753, 8.69, 8.866], [2.825, 9.944, 9.234], [9.89, 0.076, 7.613], [9.334, 1.241, 9.994], [4.994, 1.087, 12.308], [0.75, 8.021, 7.629], [9.101, 8.26, 14.438], [0.994, 8.096, 10.803], [2.434, 0.303, 7.925], [7.307, 8.672, 10.416], [8.414, 9.446, 13.568], [2.266, 5.25, 10.964], [3.189, 4.559, 9.772], [5.025, 7.752, 8.45], [9.002, 6.321, 5.221], [6.301, 1.83, 10.106], [10.246, 2.674, 7.763], [9.819, 4.145, 11.308], [6.013, 2.256, 8.596], [3.456, 9.334, 12.417], [3.163, 4.462, 7.002], [9.322, 2.502, 9.115], [2.863, 4.802, 12.365], [6.731, 9.958, 11.205], [3.552, 1.296, 5.681], [1.809, 5.321, 6.7], [2.182, 6.932, 11.021], [9.44, 5.14, 6.249], [1.423, 5.681, 8.253], [2.34, 0.419, 6.315], [7.844, 6.421, 12.48], [8.935, 7.883, 5.581], [7.305, 10.165, 7.167], [1.505, 9.319, 9.87], [8.732, 5.084, 12.062], [4.047, 4.688, 8.394], [1.264, 8.144, 6.08], [5.156, 1.198, 7.699], [0.493, 4.634, 5.979], [6.16, 7.939, 9.561], [6.409, 1.025, 11.55], [9.056, 3.87, 9.851], [9.471, 5.82, 7.727], [0.996, 1.225, 5.909], [10.416, 8.448, 5.176], [8.722, 6.819, 13.792], [2.024, 6.709, 5.833], [6.22, 2.295, 5.571], [6.49, 9.203, 6.118], [7.465, 2.416, 7.887], [5.609, 8.139, 6.974], [10.39, 7.239, 9.905], [2.268, 9.375, 5.793], [0.713, 4.783, 10.822], [5.518, 10.246, 5.384], [5.066, 4.596, 23.579], [10.51, 3.121, 15.194], [7.551, 9.845, 21.811], [9.026, 2.845, 23.198], [1.242, 6.42, 19.258], [5.799, 8.108, 19.888], [8.341, 8.392, 15.877], [2.301, 2.842, 21.812], [5.068, 8.094, 23.576], [7.548, 2.846, 21.816], [10.273, 2.854, 21.611], [5.069, 1.095, 23.576], [1.88, 0.75, 15.486], [6.436, 4.596, 22.106], [5.026, 9.847, 21.619], [4.368, 4.41, 18.4], [10.334, 0.68, 14.103], [2.301, 6.342, 21.815], [2.626, 1.09, 23.626], [10.321, 1.097, 23.564], [8.336, 1.101, 16.306], [1.187, 4.592, 22.098], [10.03, 7.367, 18.152], [7.88, 8.096, 23.627], [2.625, 4.59, 23.628], [9.357, 4.023, 18.533], [4.617, 6.907, 17.223], [6.294, 1.072, 19.968], [10.452, 1.254, 16.123], [1.19, 8.091, 22.095], [5.022, 6.347, 21.62], [6.311, 4.569, 19.958], [1.739, 6.09, 17.319], [4.756, 0.36, 15.919], [7.585, 4.388, 17.956], [7.091, 6.346, 18.216], [4.492, 8.759, 16.274], [1.191, 1.091, 22.094], [7.881, 1.094, 23.626], [7.528, 1.548, 12.576], [1.121, 0.972, 20.018], [7.466, 0.704, 18.345], [3.223, 1.306, 16.879], [2.626, 8.093, 23.626], [2.99, 9.56, 17.516], [7.55, 6.345, 21.816], [2.303, 9.842, 21.809], [3.452, 5.211, 16.753], [6.556, 9.546, 17.328], [3.827, 1.46, 18.807], [10.319, 4.597, 23.572], [10.72, 2.786, 19.299], [10.321, 8.094, 23.567], [9.027, 6.343, 23.199], [5.021, 2.85, 21.621], [10.274, 6.346, 21.61], [7.879, 4.595, 23.629], [3.771, 2.841, 23.205], [9.027, 9.843, 23.196], [6.438, 1.094, 22.104], [10.277, 9.846, 21.61], [3.773, 9.841, 23.202], [1.17, 8.406, 19.933], [5.157, 2.794, 19.469], [3.562, 5.478, 14.841], [5.166, 6.327, 19.332], [3.773, 6.341, 23.205], [6.439, 8.095, 22.104], [10.341, 9.993, 19.43], [10.631, 10.042, 17.413], [1.208, 4.535, 19.934], [8.105, 7.987, 17.834], [4.267, 6.954, 13.326], [9.5, 0.464, 12.208], [8.485, 3.454, 14.304], [10.086, 2.903, 12.275], [9.232, 1.324, 19.101], [6.938, 10.194, 15.136], [3.282, 3.157, 16.1], [5.613, 8.477, 14.675], [1.204, 8.259, 16.697], [10.677, 8.34, 14.776], [2.881, 8.342, 15.129], [7.649, 4.443, 16.029], [3.72, 9.469, 19.702], [3.206, 6.913, 19.422], [6.342, 6.028, 12.74], [1.691, 9.756, 13.81], [6.594, 2.602, 18.019], [8.404, 9.452, 19.156], [2.096, 3.17, 14.008], [1.088, 2.179, 17.614]]}, "notes_on_the_results": {"known_limit": "Where our DFT code holds a lanthanide's 4f shell in the core, it uses pslibrary's PAW files with an added f projector. That projector was set by agreement with VASP, so a repeat in VASP isn't wholly independent. "}, "run_times": ["melt and quench of 2 cells with the learned potential PET-MAD, 64 runs (164 atoms): 2,774 to 5,912 s each on 4 vCPUs (AMD EPYC, Intel Xeon).", "r²SCAN relaxation in our DFT code, 128 runs (164 atoms): 111 to 2,070 s each on 16 vCPUs (AMD EPYC, Intel Xeon).", "HSE06 single point in our DFT code, 4 runs (164 atoms): 469 to 1,177 s each on 16 vCPUs (AMD EPYC, Intel Xeon)."]}